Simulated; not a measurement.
{"formula": "Ba8As3P2", "space_group": "P2/m", "property": "relaxed structure and formation energy", "method": {"name": "r²SCAN+rVV10", "program": "dft"}, "notes": ["A label such as Ba1 counts that element's sites, in the structure's order.", "The formation energy is relative to bcc Ba, grey As and black P (measured enthalpies usually start from red P or else from white P, which lies higher).", "Our list of phases has no other structure of this formula, so none was compared.", "Its gap is called direct or indirect in the zone of the magnetic cell, which is twice as large as the crystal's primitive cell and folds its bands.", "r²SCAN+rVV10 can choose the wrong magnetic order, or give one to a crystal that really has none."], "caution": "Some of these results are doubtful; see the notes after them.", "structure": {"cell": {"a": 8.806, "b": 5.074, "c": 12.409, "beta": 104.23}, "sites": [["Ba", "2m", 0.1237, 0, 0.396], ["Ba", "2m", 0.3618, 0, 0.152], ["Ba", "2n", 0.1038, 0.5, 0.857], ["Ba", "2n", 0.3609, 0.5, 0.6016], ["As", "1a", 0, 0, 0], ["As", "2n", 0.2711, 0.5, 0.3075], ["P", "2m", 0.2349, 0, 0.6903]], "relaxed_in": "r²SCAN+rVV10", "before_relaxation": {"source": "a calculated one from the Alexandria database", "space_group": "P2/m", "cell": {"a": 8.392, "b": 4.828, "c": 15.96, "beta": 103.41}, "sites": [["Ba", "2m", 0.1021, 0, 0.3561], ["Ba", "2m", 0.3483, 0, 0.1484], ["Ba", "2n", 0.105, 0.5, 0.8755], ["Ba", "2n", 0.3491, 0.5, 0.6541], ["As", "1a", 0, 0, 0], ["As", "2n", 0.2614, 0.5, 0.2714], ["P", "2m", 0.2557, 0, 0.7589]]}}, "values": {"formation_energy_eV_per_atom": -1.183, "energy_above_hull_meV_per_atom": 94, "cohesive_energy_eV_per_atom": 3.8, "band_gap_eV": 0.46, "gap_is_direct": false, "least_direct_gap_eV": 0.5, "density_g_per_cm3": 4.28, "volume_Å3_per_atom": 41.34, "magnetic_order": "antiferromagnetic", "kind_of_order_is_decided_in_this_method": true, "net_moment_μB_per_formula_unit": 0.0, "dimensions_of_bonding": 3, "is_polar": false, "nearest_neighbours_Å": {"Ba–P": 3.08, "Ba–As": 3.16}, "neighbours": {"Ba1": "2 P at 3.08 and 3.54 Å and 2 As at 3.17 Å [BaP₂As₂ tetrahedron, uneven bonds]", "Ba2": "3 As (1 at 3.28 and 2 at 3.40 Å) and 1 P at 3.61 Å [BaAs₃P, with angles of 90, 92, 97 and 178°]", "Ba3": "3 As (2 at 3.35 and 1 at 3.43 Å) and 2 P at 3.64 Å [BaAs₃P₂ square pyramid]", "Ba4": "2 P at 3.08 Å and 2 As at 3.16 and 3.54 Å [BaP₂As₂ tetrahedron, uneven bonds]", "As1": "6 Ba (2 at 3.28 and 4 at 3.35 Å)", "As2": "7 Ba at 3.16 to 3.54 Å", "P": "7 Ba (3 at 3.08 and 4 at 3.54 to 3.64 Å)"}, "shortest_distances_of_other_pairs_Å": {"Ba–Ba": 3.77}, "lowest_mixture_of_other_formulas": [{"formula": "Ba5As3", "space_group": "P6_3/mcm", "share_of_atoms": 0.615, "formation_energy_eV_per_atom": -1.288, "structure_is_from": "the Materials Project"}, {"formula": "Ba3P2", "space_group": "I-42d", "share_of_atoms": 0.385, "formation_energy_eV_per_atom": -1.259, "structure_is_from": "the Materials Project"}], "energy_above_that_mixture_meV_per_atom": 94}, "notes_on_the_results": {"notes": ["DFT reaches this structure both by itself and after a learned potential has taken the relaxation's first steps. No distortion of lower symmetry was looked for, except any that an order of spins or orbitals brings, so the crystal may be unstable against one.", "The hull is built from a list of measured and predicted phases of these elements, in the same method. Most of those were relaxed by a learned potential and then loosely by DFT, which in a few left the potential's cell as it was. Unlike the crystal, the competing phases and elements weren't searched for opposed orders of spins that no one atom holds, which could lower some of them.", "The crystal's relaxation moved far from the starting structure.", "Through their 2 As and 2 P, Ba1 and Ba4 each share edges with 6 Ba, and corners with 12 Ba (Ba–P/As–Ba 106 to 168°). Through its 3 As and 1 P, Ba2 shares edges with 5 Ba, and corners with 13 Ba (Ba–As/P–Ba 87 to 180°). Through its 3 As and 2 P, Ba3 shares edges with 8 Ba, and corners with 12 Ba (Ba–As/P–Ba 87 to 180°).", "The crystal's strongest bonds, judged by their lengths, formed layers before its relaxation, and now form a three-dimensional network. A bond that joins them, Ba–As, has shortened from 5.98 to 3.54 Å.", "Each spin is spread over several atoms or lies between them. The spin density's absolute value adds up to 0.89 μB per formula unit, and the moments within atomic spheres, without their signs, to 0.04. The state that counts as parallel spins has a net moment of 1.00 μB per formula unit."], "on_the_method": {"known_error": "On compounds with a large volume per atom in our tests, it missed measured formation enthalpies by 0.06 eV per atom and volumes by 1.7% on average. Its competing phases and elements may have used any of our builds. Put on one zero, their energies agreed within 0.13 meV per atom in nine of ten, but about one magnetic run in fifty ended in another state."}}, "run_times": {"relaxation_and_ground_state": ["The learned potential PET-MAD, first guess at the structure, which DFT may not use (13 atoms): 15 s on 4 vCPUs (AMD EPYC).", "r²SCAN+rVV10 single point, 3 runs (13 atoms): from 10 s (24 k-points, light settings) to 35 s (18 k-points, spin-polarised) on 4 vCPUs (AMD EPYC), summing to 74 s.", "r²SCAN+rVV10 single point, 15 runs (spin-polarised, light settings): from 7 s to 14 s (both of those: 13 atoms, 24 k-points) on 16 vCPUs (AMD EPYC), summing to 2.6 min.", "r²SCAN+rVV10 relaxation, 8 runs (13 atoms): from 11 s (18 k-points, spin-polarised, 2 steps) to 1.8 min (70 k-points, spin-polarised, 18 steps) on 16 vCPUs (AMD EPYC), summing to 4.3 min.", "r²SCAN+rVV10 single point, 27 runs (spin-polarised): from 17 s (13 atoms, 12 k-points, light settings) to 4.5 min (26 atoms, 40 k-points) on 4 vCPUs (Intel Xeon), summing to 33 min.", "r²SCAN+rVV10 single point, 2 runs (26 atoms, 90 k-points, spin-polarised): 1.8 to 2.5 min each on 16 vCPUs (Intel Xeon).", "r²SCAN+rVV10 relaxation (26 atoms, 40 k-points, spin-polarised, 5 steps): 2.8 min on 16 vCPUs (Intel Xeon).", "r²SCAN+rVV10 single point with band energies, 2 runs (26 atoms, 40 k-points, spin-polarised): 2.3 min (bands at 38 k-points) and 3.8 min (bands at 77 k-points) on 16 vCPUs (Intel Xeon).", "r²SCAN+rVV10 single point with band energies (26 atoms, 40 k-points, bands at 8 k-points, spin-polarised): 3.2 min on 4 vCPUs (Intel Xeon).", "Together these used 7.8 vCPU-hours."]}}